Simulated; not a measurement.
{"material": "R-3m Pt₂Te₃(0001) on P-6m2 TaN(10-10)", "family": "joints between two conductors", "design": {"substrate": "TaN P-6m2", "film": "Pt2Te3", "fit": 1}, "method": "One abrupt interface between two stoichiometric slabs in vacuum, at 0 K, with the film strained to the substrate. Indices are on the axes of each space group's standard setting. Each crystal was relaxed beforehand in r²SCAN+rVV10 in VASP. The learned potential PET-MAD ranked its faces and endings, and with D3 chose the arrangement, and but for magnetic metals and some other magnets set the film's thinning and inner displacements and each slab's far face, which DFT holds as they are. r²SCAN+rVV10 in our DFT code (PAW, 480 eV, dipole correction) relaxed up to 6 Å on each side of the interface, and the same atoms of each slab alone, for up to three pairs of endings. The values are those of the pair with the highest work of separation less the cost of its two cuts, which is the potential's less what the bare slabs gain in DFT.", "check_against_measurements": {"summary": "The works were compared with published values for 30 pairs. The 6 pairs of solid elements, whose values rest on estimated surface energies, were 0.27 J/m² off (root mean square), but the 24 of a metal on a carbide, nitride or boride, mostly measured as liquid drops and then raised by 28% (the median by which the solid metals' calculated surface energies exceed their liquids' measured surface tensions), were 1.3 J/m² too high on average, and their differences hardly beat predicting none (1.15 against 1.26 J/m²). The work functions of 41 faces, nearly all of elements, were 0.31 eV off, and 0.11 eV too low on average. Works between other compounds, and the distance, are unchecked. About a fifth of the library was added after this comparison: most of its magnets, ordered alloys and semimetals, every crystal of over 24 atoms, and those with Pr, Nd or a noble gas.", "properties": {"work of separation": {"bar": "missed, with an error in a change of 1.18 J/m², against a bar of 0.45 and 1.44 for predicting no change", "least_change_taken_as_resolved": "1.45 J/m²"}, "contact potential": {"bar": "missed, with an error in a change of 0.41 eV, against a bar of 0.30 and 0.82 for predicting no change", "least_change_taken_as_resolved": "0.45 eV"}}}, "warnings": ["Nothing tests how far the two crystals would react in time, or whether this interface could be grown. Other faces, endings or oxygen contents can give very different values."], "substrate": {"formula": "TaN", "space_group": "P-6m2", "lattice_lengths_A": [2.931, 2.931, 2.881], "face": "(10-10)", "cells_in_the_ending": 1, "outer_planes_before_relaxing": "N, Ta at 0.8 Å, N at 2.5 Å", "on_the_relaxed_bare_face": "each element's outermost atom lies at a depth of 0.0 Å for N and 0.6 Å for Ta", "bare_work_function_eV": 5.43}, "film": {"formula": "Pt2Te3", "space_group": "R-3m", "lattice_lengths_A": [4.014, 4.014, 51.778], "face": "(0001)", "cells_in_the_ending": 1, "outer_planes_before_relaxing": "Te, Pt at 1.4 Å, Te at 2.7 Å", "on_the_relaxed_bare_face": "each element's outermost atom lies at a depth of 0.0 Å for Te and 1.4 Å for Pt", "note": "The lattice lengths are the unstrained crystal's, and the bare levels the strained film's.", "bare_work_function_eV": 4.68}, "fit": "3 cells of Pt₂Te₃(0001) on 5 of TaN(10-10), with [1-210] along [1-213], in 42.2 Å² and 80 atoms; the film is strained by +2.6% and −1.7% in the plane and −0.2% along its normal", "values": {"work_of_separation_J_per_m2": 0.44, "shortest_distance_across_A": 3.13, "contact_potential_eV": -0.75}, "standard_errors": {}, "definitions": {"work_of_separation_J_per_m2": "The energy to part the interface into two relaxed slabs, with the film still strained.", "shortest_distance_across_A": "The shortest distance between an atom of the substrate and one of the film.", "contact_potential_eV": "The film's work function less the substrate's, on the bare faces that join."}, "search": ["the learned potential PET-MAD, with D3's dispersion, relaxed 32 placings, and has a work of separation of 0.48 J/m² for this one", "TaN ends, before relaxing and in one cell of its face, in N, Ta at 0.8 Å, N at 2.5 Å", "Pt₂Te₃ ends, before relaxing and in one cell of its face, in Te, Pt at 1.4 Å, Te at 2.7 Å"], "other_endings": [], "bonding": "shortest distance across 3.13 Å (Te–N, the film's atom first); contacts within 1.17 times their covalent radii and 0.7 Å of both atoms' shortest: Te–Ta 2.4 per nm² at 3.59 Å", "structure": {"cell_A": [[2.881, 2.93, 0.0], [-8.642, 5.861, 0.0], [0.0, 0.0, 43.2]], "symbols": "Ta N Ta N Ta N Ta N Ta N Ta N Ta N Ta N Ta N Ta N Ta N Ta N Ta N Ta N Ta N Ta N Ta N Ta N Ta N Ta N Ta N Ta N Ta N Ta N Ta N Te Pt Te Te Pt Pt Te Te Pt Te Te Pt Te Te Pt Pt Te Te Pt Te Te Pt Te Te Pt Pt Te Te Pt Te", "substrate_atoms": 50, "positions_from_the_learned_potential_A": [[0.0, 0.0, 7.4], [-4.32, 7.33, 8.24], [-5.76, 7.33, 9.92], [-4.32, 5.86, 10.77], [-5.76, 8.79, 12.45], [-4.32, 7.33, 13.3], [-5.76, 7.33, 15.01], [-4.33, 5.87, 15.83], [-5.76, 5.86, 17.61], [-4.31, 7.31, 18.23], [-2.88, 5.86, 7.4], [-1.44, 4.4, 8.24], [-2.88, 4.4, 9.92], [-1.44, 2.93, 10.77], [-2.88, 5.86, 12.45], [-1.44, 4.4, 13.3], [-2.88, 4.4, 14.99], [-1.44, 2.93, 15.82], [-2.88, 2.93, 17.57], [-1.45, 4.41, 18.17], [-5.76, 5.86, 7.4], [-4.32, 4.4, 8.24], [-5.76, 4.4, 9.92], [-1.44, 5.86, 10.77], [-5.76, 5.86, 12.45], [-4.32, 4.4, 13.3], [-5.76, 4.4, 15.0], [-4.32, 2.93, 15.8], [-2.88, 5.87, 17.56], [-4.31, 4.38, 18.18], [0.0, 2.93, 7.4], [1.44, 1.47, 8.24], [0.0, 1.47, 9.92], [-7.2, 5.86, 10.77], [-0.0, 2.93, 12.45], [1.44, 1.47, 13.3], [0.0, 1.46, 15.01], [-7.2, 5.86, 15.85], [-0.0, 0.0, 17.66], [1.44, 1.47, 18.24], [-2.88, 2.93, 7.4], [-1.44, 1.47, 8.24], [0.0, 4.4, 9.92], [1.44, 2.93, 10.77], [-2.88, 2.93, 12.45], [-1.44, 1.47, 13.3], [0.0, 4.39, 14.99], [1.44, 2.93, 15.85], [0.0, 2.94, 17.59], [-1.46, 1.49, 18.22], [-1.22, 4.29, 35.8], [-3.45, 3.61, 34.41], [-2.8, 5.86, 33.05], [-1.17, 4.19, 30.36], [-3.4, 3.51, 29.16], [-1.79, 1.86, 27.7], [-1.14, 4.1, 26.51], [-3.38, 3.4, 23.8], [-2.72, 5.65, 22.43], [-1.06, 3.93, 21.14], [-0.26, 0.38, 35.8], [0.4, 2.63, 34.41], [-1.84, 1.95, 33.05], [-0.21, 0.28, 30.36], [0.44, 2.53, 29.16], [-6.59, 6.74, 27.7], [-0.18, 0.19, 26.51], [0.47, 2.41, 23.88], [-1.75, 1.72, 22.51], [2.74, 3.0, 21.1], [-5.06, 5.27, 35.8], [-4.41, 7.51, 34.41], [-6.64, 6.84, 33.05], [-5.01, 5.17, 30.36], [-4.36, 7.42, 29.16], [-2.75, 5.77, 27.7], [-4.98, 5.08, 26.51], [-4.32, 7.3, 23.83], [-6.56, 6.63, 22.49], [-4.99, 5.0, 21.09]], "relaxed_positions_A": [[0.0, 0.0, 7.4], [-4.32, 7.33, 8.24], [-5.76, 7.33, 9.92], [-4.32, 5.86, 10.77], [-5.76, 8.79, 12.45], [-4.32, 7.33, 13.3], [-5.76, 7.33, 15.01], [-4.32, 5.86, 15.84], [-5.76, 5.87, 17.59], [-4.31, 7.32, 18.21], [-2.88, 5.86, 7.4], [-1.44, 4.4, 8.24], [-2.88, 4.4, 9.92], [-1.44, 2.93, 10.77], [-2.88, 5.86, 12.45], [-1.44, 4.4, 13.3], [-2.88, 4.4, 14.99], [-1.44, 2.93, 15.83], [-2.88, 2.93, 17.56], [-1.45, 4.41, 18.16], [-5.76, 5.86, 7.4], [-4.32, 4.4, 8.24], [-5.76, 4.4, 9.92], [-1.44, 5.86, 10.77], [-5.76, 5.86, 12.45], [-4.32, 4.4, 13.3], [-5.76, 4.4, 15.0], [-4.32, 2.93, 15.82], [-2.88, 5.86, 17.57], [-4.3, 4.38, 18.17], [0.0, 2.93, 7.4], [1.44, 1.47, 8.24], [0.0, 1.47, 9.92], [-7.2, 5.86, 10.77], [0.0, 2.93, 12.45], [1.44, 1.47, 13.3], [0.0, 1.46, 15.0], [-7.2, 5.86, 15.85], [-0.0, 0.0, 17.62], [1.44, 1.47, 18.21], [-2.88, 2.93, 7.4], [-1.44, 1.47, 8.24], [0.0, 4.4, 9.92], [1.44, 2.93, 10.77], [-2.88, 2.93, 12.45], [-1.44, 1.47, 13.3], [0.0, 4.39, 14.99], [1.44, 2.93, 15.84], [-0.0, 2.93, 17.58], [-1.45, 1.48, 18.2], [-1.18, 4.25, 35.87], [-3.41, 3.57, 34.48], [-2.76, 5.82, 33.11], [-1.14, 4.15, 30.42], [-3.36, 3.47, 29.23], [-1.76, 1.82, 27.77], [-1.1, 4.06, 26.57], [-3.37, 3.39, 23.91], [-2.72, 5.64, 22.54], [-1.07, 3.95, 21.23], [-0.22, 0.34, 35.87], [0.43, 2.59, 34.48], [-1.8, 1.91, 33.11], [-0.18, 0.25, 30.42], [0.48, 2.49, 29.23], [-6.56, 6.7, 27.77], [-0.14, 0.16, 26.57], [0.48, 2.4, 23.96], [-1.75, 1.72, 22.6], [2.74, 3.02, 21.21], [-5.02, 5.23, 35.87], [-4.37, 7.48, 34.48], [-6.6, 6.8, 33.11], [-4.98, 5.13, 30.42], [-4.33, 7.38, 29.23], [-2.72, 5.73, 27.77], [-4.95, 5.04, 26.57], [-4.32, 7.29, 23.92], [-6.55, 6.62, 22.58], [-4.97, 4.99, 21.19]], "largest_force_eV_per_A": 0.032}, "run_times": ["structure search with the learned potential PET-MAD and D3 (80 atoms): 109 s on 16 vCPUs (AMD EPYC).", "r²SCAN+rVV10 relaxation of a slab in our DFT code, 3 runs (30 to 80 atoms): 49 to 244 s each on 16 vCPUs (Intel Xeon).", "r²SCAN+rVV10 single point of a slab in our DFT code, 3 runs (30 to 80 atoms): 83 to 225 s each on 16 vCPUs (Intel Xeon)."]}